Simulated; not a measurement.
{"formula": "AlTaO4", "space_group": "Pbcn", "property": "point defect", "of": {"defect": "Si on Al's site"}, "method": {"name": "HSE06 supercell at one k-point, with the atoms held where r²SCAN left them after a search in PBEsol, and corrected for its size", "program": "VASP 6.6.1, with our DFT code for the band gap and the permittivities, and pydefect 0.10.1 for the correction", "known_error": "Twenty donors' levels were 0.13 eV from measured ones on average, but the eight deeper than 0.1 eV were 0.3 off and the worst 1.2."}, "notes": ["Charges from +1 to −1 were calculated, in a supercell of 96 atoms whose images lie 9.5 Å apart. There, at one mean-value k-point, away from Γ, VASP relaxed eight defect structures with PBEsol, and then, with r²SCAN, the best at each charge that the defect held. A relaxation stops, often at its first step in the second functional, once it is predicted to gain under 4 meV more in the first or 8 meV in the second, and that gain is counted. One that runs out of steps may have up to 50 meV left. The size correction (after Kumagai and Oba) uses a static permittivity of 17 to 46 by axis.", "Only the nearest neighbours are listed, so longer bonds may be left out.", "In such a compound of Ta, HSE06's gap may be too wide as well as too narrow, and the levels' depths err with it.", "The remaining notes are on the crystal's structure and ground state.", "In a wide-gap oxide of Ti, V, Nb, Ta, Mo or W, the gap in r²SCAN is typically 0 to 15% below the measured edge of absorption, by our tests."], "caution": "Some of these results are doubtful; see the notes after them.", "values": {"host_band_gap_eV": 4.96, "stable_charges": [1, 0], "further_charges_may_be_stable": true, "transition_levels": [{"charges": "+1/0", "above_valence_band_eV": null, "below_conduction_band_eV": null}]}, "structure": {"cell": {"a": 4.473, "b": 11.286, "c": 4.759}, "sites": [["Al", "4c", 0, 0.0651, 0.25], ["Ta", "4c", 0, 0.3319, 0.25], ["O", "8d", 0.2261, 0.1873, 0.081], ["O", "8d", 0.2329, 0.0573, 0.5771]], "relaxed_in": "r²SCAN", "starting_structure": "a measured one from the Crystallography Open Database"}, "ground_state": {"method": "r²SCAN", "program": "our DFT code", "energy_above_hull_meV_per_atom": 0, "magnetic_order": "none"}, "notes_on_the_results": {"notes": ["VASP then ran HSE06 on two of the defect's structures and on the perfect cell, with the atoms held. Those are the states that were stable in r²SCAN or might become so, and the hybrid hasn't tested any other charge. The valence-band top is the perfect cell's highest level, moved by r²SCAN's step from its k-point to the true top, and the gap of 5.0 eV is HSE06's by our DFT code. These values leave out spin–orbit coupling, which narrows the ground state's gap by 0.02 eV.", "As the Fermi level rises through the gap, the defect's charge goes from +1 to 0. (+1/0) isn't settled: at a charge of 0, the study in r²SCAN, with self-interaction taken out, traps its electron, and the hybrid binds it less than that study does, and by under 0.6 eV if at all, on a structure from that study. It isn't known whether the defect can turn negative.", "Counting from the valence-band top, the study from r²SCAN's energies, in the same gap, has (+1/0) at 4.47 eV. That study's energy at a charge of 0 isn't plain r²SCAN's, whose self-interaction tends to spread a carrier. The trapped electron's energy is taken from its orbital, as calculated in the same structure without that carrier.", "At a charge of +1, it has 6 O at 1.78 to 1.82 Å, where Al had 6 O at 1.88 to 1.92 Å.", "With self-interaction taken out, the study in r²SCAN traps an electron 0.49 eV from the conduction-band bottom, at a charge of 0. Methods can differ by half an eV or more on such a carrier, even on one structure.", "At a charge of −1 the extra electrons spread widely from each of the search's usual starting structures that settled in PBEsol, whose conduction band lies too low. So four distorted starting structures were relaxed again at a k-point where that band lies 0.19 eV higher. None gave a settled structure with those electrons localised in the gap. A DX centre isn't ruled out.", "These further numbers aren't settled. A state at a charge of 0 isn't counted, since a carrier is bound less than in r²SCAN with its self-interaction taken out. If it is counted, then by HSE06's own states, at +1 and 0, (+1/0) lies 0.17 eV below the conduction-band bottom.", "No starting structure put a second electron into the first one's distortion, so a state with two may lie lower than any here, which would deepen its level or add one."]}, "run_times": {"this_property": ["Our DFT code, r²SCAN single point (24 atoms, 40 k-points): 12 s on 4 vCPUs (Intel Xeon Platinum 8259CL).", "Our DFT code, HSE06 single point with band energies (24 atoms, 30 k-points, bands at 3 k-points): 61 s on 16 vCPUs (AMD EPYC).", "Our DFT code, r²SCAN single point with band energies (24 atoms, 108 k-points, bands at 4 k-points): 14 s on 4 vCPUs (AMD EPYC).", "Our DFT code, r²SCAN DFPT Γ-point phonons, permittivity and Born charges with their ground state (24 atoms, 40 k-points, further k-points of its own for the field's response): 39 s on 16 vCPUs (AMD EPYC).", "pydefect, finite-size charge corrections, 16 runs: 2 to 4 s each on 4 vCPUs, summing to 47 s.", "Its runs, timed or not, include those on the perfect crystal, and the semilocal search for the defect's structures."]}}